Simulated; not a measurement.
{"formula": "LaVNiP2", "space_group": "I-4m2", "property": "electric field gradients and quadrupole couplings", "method": {"name": "r²SCAN", "program": "our DFT code", "known_error": "In our tests on 74 crystals, none a known magnet or with a U, 83 quadrupole couplings lay typically 10% from the measured ones, but small ones can be far off, and in four salts with nearly degenerate d orbitals Fe's Mössbauer splittings were mostly 1.6 to 3 times too large."}, "notes": ["The gradients are for atoms at rest. Vzz is the tensor's principal value of largest size. A coupling is the size of eQVzz/h, for the isotope's tabulated quadrupole moment Q (Stone, IAEA, INDC(NDS)-0833, 2021).", "The gradient at Ni is less sure than the known error says. In our repeats of gradients over 0.3 × 10²¹ V/m² that passed our other checks, our DFT code's and VASP's sizes differed by over a quarter at 17 of 48 sites of Ni and 12 of 44 of Ir, against 4% of all others.", "The gradients are those of the magnetic state, whose order, uneven filling of the orbitals or slight distortion can give a site a gradient or an asymmetry that the structure's symmetry forbids. Where it makes a site's atoms differ, the largest is given. An NQR line leaves out the hyperfine field of that order, which would split it.", "The remaining notes are on the crystal's structure and ground state.", "r²SCAN can give a metal moments that are too large, or that the real one lacks, and can choose the wrong order."], "caution": "Some of these results are doubtful; see the notes after them.", "values": {"sites": {"La": {"Vzz_1e21_V_per_m2": -3.21, "asymmetry": 0.0, "isotope": "139La", "quadrupole_coupling_size_MHz": 16.0, "highest_NQR_line_MHz": 3.42}, "V": {"Vzz_1e21_V_per_m2": 0.87, "asymmetry": 0.0, "Vzz_axis": "along c", "isotope": "51V", "quadrupole_coupling_size_MHz": 1.1, "highest_NQR_line_MHz": 0.236}, "Ni": {"Vzz_1e21_V_per_m2": 1.85, "asymmetry": 0.0, "isotope": "61Ni", "quadrupole_coupling_size_MHz": 7.24, "highest_NQR_line_MHz": 3.62}, "P": {"Vzz_1e21_V_per_m2": -3.32, "asymmetry": 0.56}}}, "structure": {"cell": {"a": 3.852, "c": 11.727}, "sites": [["La", "2a", 0, 0, 0], ["V", "2c", 0, 0.5, 0.25], ["Ni", "2d", 0, 0.5, 0.75], ["P", "4e", 0, 0, 0.3592]], "relaxed_in": "r²SCAN", "starting_structure": "a calculated one from the Alexandria database"}, "ground_state": {"method": "r²SCAN", "program": "our DFT code", "energy_above_hull_meV_per_atom": 103, "magnetic_order": "ferromagnetic"}, "notes_on_the_results": {"notes": ["By Löwdin's projections, V's d orbitals hold 4.03 electrons, and dxy + dx²−y² − (dxz + dyz)/2 − dz² is −0.06, with z along the axis of Vzz. These counts move charge from anions to cations, so they compare only between sites with like neighbours, and to about 0.03 electron. A positive imbalance makes Vzz more positive, but uneven p orbitals, which aren't counted, often outweigh it.", "At La, Ni and P, a coarser mesh of k-points may change the gradient by up to a quarter, or by 0.04 × 10²¹ V/m² where it is small."]}, "run_times": {"this_property": ["Our DFT code, r²SCAN single point with electric field gradients (5 atoms, 4,608 k-points, spin-polarised): 75 s on 16 vCPUs (Intel Xeon).", "Our DFT code, r²SCAN single point with electric field gradients (5 atoms, 2,304 k-points, spin-polarised): 2.5 min on 4 vCPUs (Intel Xeon).", "Our DFT code, r²SCAN single point (5 atoms, 1,568 k-points, spin-polarised): 2.2 min on 4 vCPUs (Intel Xeon).", "Together these used 39 vCPU-minutes."]}}